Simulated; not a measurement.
{"formula": "BaTiO3", "space_group": "Amm2", "property": "point defect", "of": {"defect": "N on O's site", "site": ["O", "4e", 0.5, 0.243, 0.2713]}, "method": {"name": "HSE06 supercell at one k-point, with the atoms relaxed from where r²SCAN left them after a search in PBEsol, and corrected for its size, with r²SCAN's changes of energy in a larger supercell of 130 atoms", "program": "VASP 6.6.1, with our DFT code for the band gap and the permittivities, and pydefect 0.10.1 for the correction", "known_error": "Only two deep acceptors' levels were checked, which were 0.06 and 0.13 eV deeper than measured; those tests had no larger supercell and no relaxation in the hybrid."}, "notes": ["Only the nearest neighbours are listed, so longer bonds may be left out. An element's sites are numbered in the order in which the structure lists them.", "In such a compound of Ti, HSE06's gap may be too wide as well as too narrow, and the levels' depths err with it.", "The remaining notes are on the crystal's structure and ground state.", "The gap in r²SCAN is typically 20 to 30% too narrow, by our tests."], "caution": "Some of these results are doubtful; see the notes after them.", "structure": {"cell": {"a": 3.963, "b": 5.716, "c": 5.749}, "sites": [["Ba", "2a", 0, 0, 0], ["Ti", "2b", 0.5, 0, 0.4844], ["O", "2a", 0, 0, 0.5181], ["O", "4e", 0.5, 0.243, 0.2713]], "relaxed_in": "r²SCAN", "starting_structure": "a measured one from the Crystallography Open Database"}, "values": {"host_band_gap_eV": 3.92, "stable_charges": null, "transition_levels": [{"charges": "+3/+2", "above_valence_band_eV": 1.67, "below_conduction_band_eV": 2.25}, {"charges": "+2/-1", "above_valence_band_eV": null, "below_conduction_band_eV": null}]}, "ground_state": {"method": "r²SCAN", "program": "our DFT code", "energy_above_hull_meV_per_atom": 0, "magnetic_order": "none"}, "notes_on_the_results": {"notes": ["By its imaginary polar vibration the perfect crystal would distort at 0 K, and these numbers are for the undistorted form.", "Charges from +3 to −1 were calculated, in a supercell of 60 atoms whose images lie 9.8 Å apart. There, at one mean-value k-point, away from Γ, VASP relaxed 60 defect structures with PBEsol, and then, with r²SCAN, the best at each charge that the defect held. A relaxation stops, often at its first step in the second functional, once it is predicted to gain under 4 meV more in the first or 8 meV in the second, and that gain is counted. One that runs out of steps may have up to 50 meV left. The size correction (after Kumagai and Oba) uses a static permittivity taken as 22 to over 200 by axis. In our DFT code's perturbation theory with r²SCAN a polar vibration is imaginary, at 74i cm⁻¹, so the crystal has no static permittivity of its own, and that vibration is taken as real and very soft. Each of two sites of O had its own search through the charges. The numbers here are for the site O2, on which the defect costs least in r²SCAN, to within 0.05 eV, at a charge of 0.", "VASP then relaxed the perfect cell and five of the defect's structures in HSE06, on the same lattice. The perfect cell's atoms moved by up to 0.03 Å, which gained 0.11 eV, and the defect's structures were given the same moves beforehand. The valence-band top is the perfect cell's highest level, moved by r²SCAN's step from its k-point to the true top. The gap of 3.92 eV is HSE06's by our DFT code on r²SCAN's structure, plus the 0.17 eV by which relaxing widened it at the cell's k-point.", "The study in r²SCAN has these doubts. The closed shell at a charge of +1 came out unstable beside a stable open one, from whose structure it wasn't started. So a lower form or spin of it may have been missed, and its energy and levels aren't settled. The hybrid started only from its structures, so a level beside a charge of +1 isn't settled here either.", "With r²SCAN, VASP also relaxed the states that are stable or nearly so in a larger supercell, of 130 atoms whose images lie 12.6 Å apart, and corrected them likewise. That changed their energies by −0.08 eV at +3, −0.06 eV at +2, +0.01 eV at +1, +0.02 eV at 0 and +0.05 eV at −1. HSE06 wasn't run in that cell, and its energies at those charges are given the same changes.", "As the Fermi level rises through the gap, the defect's charge seems to go from +3 to +2, then −1. (+3/+2) lies 1.67 eV above the valence-band top and 2.25 eV below the conduction-band bottom. (+2/−1) isn't settled, and came out 1.70 eV above the valence-band top and 2.22 eV below the conduction-band bottom. It takes more than one electron at once (negative U), and there the charge +1 lies 0.50 eV higher and 0 lies 0.11 eV higher.", "Counting from the valence-band top, the study from r²SCAN's energies, in HSE06's gap of 3.75 eV on r²SCAN's structure, has (+3/+2) at 1.38 eV; (+2/0) at 1.50 eV; (0/−1) at 1.60 eV. Not all of that study's levels are settled.", "At a charge of −1, it has 2 Ti at 1.83 to 1.94 Å, where O had 1 Ti at 1.82 Å. At a charge of +2, with one unpaired electron and 60% of the atoms' spin on one N, it has 1 O at 1.36 Å, where O had 1 Ti at 1.82 Å (of which 1 Ti is now 2.10 Å away), and one O atom has moved 1.3 Å towards the defect's site. At a charge of +3, it has 2 O at 1.41 to 1.46 Å and 1 Ti at 1.91 Å, where O had 1 Ti at 1.82 Å, and lies 1.5 Å off the site.", "At a charge of +1 it can rearrange, but the best such structure that was found misses being stable by 0.50 eV where it comes nearest: it has 1 O at 1.47 Å and 1 Ti at 2.01 Å, where O had 1 Ti at 1.82 Å, and one O atom has moved 1.2 Å towards the defect's site.", "The defect's own relaxation in HSE06 gained 0.09 eV at +3, 0.12 eV at +2, 0.04 eV at +1, 0.02 eV at 0 and 0.02 eV at −1.", "The following capture's numbers are only for information, and aren't settled, since one of its two states isn't counted as stable. At a charge of 0 the defect can capture an electron from the conduction-band bottom, which frees 2.33 eV. The atoms then move, by 2.2 amu^½ Å in mass-weighted distance, and give 1.21 eV to phonons, so the emission peaks at 1.12 eV. Of that relaxation, 0.40 eV is the correction for the cell's size, mostly for the ions' polarisation beyond it. The motion and its forces are only those within the cell. By the forces that set off that motion, the phonons' mean energy is 58 meV, and so the Huang–Rhys factor is 21. That makes the band 0.62 eV wide at half its height in the cold, and 0.69 eV at 300 K. The two states' parabolas cross 0.26 eV up, which is the classical barrier to capture without light. Any error in HSE06's gap passes into these energies. This capture is at the level (0/−1), 1.58 eV above the valence-band top and 2.33 eV below the conduction-band bottom. That isn't among the levels above, since the state at a charge of 0 misses being stable by 0.11 eV where it comes nearest. In that state, with one unpaired electron and 65% of the atoms' spin on one N, it has 2 Ti at 1.99 to 2.12 Å and 4 Ba at 2.81 to 2.90 Å, where O had 2 Ti at 1.82 to 2.24 Å and 4 Ba at 2.79 to 2.89 Å.", "The levels on the other site are only for information, and are from r²SCAN's energies in the first supercell, counted from HSE06's valence-band top. On O1 it costs 0.04 eV more in mid-gap, and has (+3/+2) at 1.33 eV; (+2/0) at 1.49 eV; (0/−1) at 1.55 eV."]}, "run_times": {"this_property": ["Our DFT code, r²SCAN single point, 2 runs (5 atoms): 5 s (128 k-points) and 9 s (600 k-points) on 4 vCPUs (AMD EPYC).", "Our DFT code, HSE06 single point with band energies (5 atoms, 128 k-points, bands at 1 k-point): 14 s on 16 vCPUs (AMD EPYC).", "Our DFT code, r²SCAN single point with band energies (5 atoms, 250 k-points, bands at 4 k-points): 5 s on 4 vCPUs (AMD EPYC).", "Our DFT code, r²SCAN DFPT Γ-point phonons, permittivity and Born charges with their ground state (5 atoms, 128 k-points, further k-points of its own for the field's response): 18 s on 4 vCPUs (AMD EPYC).", "pydefect, finite-size charge corrections, 70 runs: 2 to 5 s each on 4 vCPUs (AMD EPYC), summing to 3.5 min.", "Its runs, timed or not, include those on the perfect crystal, and the semilocal search for the defect's structures."]}}